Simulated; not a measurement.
{"formula": "LiCaPb", "space_group": "P-6m2", "property": "phonon-limited electrical resistivity", "method": {"name": "Harmonic phonons and their coupling to the electrons by linear response in r²SCAN, without spin–orbit coupling, and then the Boltzmann equation, whose result our own script scales to the converged plasma energy", "program": "dft", "known_error": "In our tests it gave 0.35 to 1.6 times the measured resistivities of 37 compounds, and typically 0.85 times."}, "notes": ["The mesh of phonons stands for a supercell 15 Å wide. The electrons' smearing of 0.4 eV, with which the phonons were calculated, can hide a weak charge-density wave. For the sums over the Fermi surface, the phonons and their coupling were interpolated onto a much denser mesh.", "The resistivity that is given without an axis is the inverse of the conductivity's mean over directions, the mean free path is a mean too, and the plasma energy a root mean square.", "Spin–orbit coupling is left out, which may matter with Pb.", "In our tests on 20 superconductors, λ in r²SCAN was typically 1.5 times the value inferred from experiment."], "caution": "Some of these results are doubtful; see the notes after them.", "values": {"resistivity_300K_microohm_cm": 53, "resistivity_by_axis_300K_microohm_cm": {"a": 54, "c": 52}, "resistivity_rise_300K_percent_per_K": 0.36, "resistivity_77K_microohm_cm": 10, "resistivity_of_8nm_wire_along_best_of_three_axes_300K_microohm_cm": 83, "current_weighted_mean_free_path_300K_nm": 8.1, "drude_lifetime_300K_fs": 13, "electronic_thermal_conductivity_by_wiedemann_franz_300K_W_per_m_K": 14, "plasma_energy_eV": 2.6, "plasma_energy_by_axis_eV": {"a": 2.6, "c": 2.6}, "root_mean_square_fermi_speed_1e6_m_per_s": 0.46, "states_of_both_spins_at_fermi_level_per_eV_per_atom": 0.32, "electron_phonon_coupling_lambda": 0.3, "transport_electron_phonon_coupling": 0.31, "phonon_energy_below_which_half_of_the_transport_coupling_lies_meV": 8.7, "phonon_energy_below_which_half_of_the_resistivity_at_77K_lies_meV": 7.7}, "structure": {"cell": {"a": 4.946, "c": 10.957}, "sites": [["Li", "1a", 0, 0, 0], ["Li", "2h", "1/3", "2/3", 0.3039], ["Ca", "1f", "2/3", "1/3", 0.5], ["Ca", "2i", "2/3", "1/3", 0.1662], ["Pb", "1c", "1/3", "2/3", 0], ["Pb", "2g", 0, 0, 0.3478]], "relaxed_in": "r²SCAN", "starting_structure": "a measured one from the Crystallography Open Database"}, "ground_state": {"method": "r²SCAN", "program": "dft", "energy_above_hull_meV_per_atom": 0, "magnetic_order": "none"}, "notes_on_the_results": {"notes": ["In μΩ cm, the resistivity is 1207 times the transport coupling, λ_tr, over the square of the plasma energy in eV, times 0.96 for how fully 300 K excites the phonons, and times 0.99 for the rest: the current favours the states that scatter least, and the bands change within kT of the Fermi level. The rise with temperature and the value at 77 K are by Ziman's formula, which at 77 K lay 10 to 80% above the full Boltzmann equation in our tests.", "The wire is a square one along c, the best of three directions at right angles, whose walls scatter every electron diffusely. Wires in other directions may differ: in our two tests on cubic metals, they gave up to 7% more in NiAl, and about twice as much in ReO₃.", "The mean free path isn't scaled to the converged plasma energy, and its convergence with the mesh for the Fermi surface wasn't checked. With an eighth of the points on the mesh for the Fermi surface, the resistivity comes out within 1%, and the wire's differs by under 1%. The full mesh's density of states is within 3% of the converged one. The phonons' own mesh wasn't refined. At q = (0.5, 0, 0) and q = (0.5, 0, 0.5) in the reciprocal axes of the cell that is given, where a distortion would double the primitive cell, the phonons are merely interpolated, so an instability there could be missed."]}, "run_times": {"this_property": ["r²SCAN single point, 2 runs (9 atoms): 8 s (75 k-points) and 30 s (500 k-points) on 4 vCPUs (Intel Xeon).", "r²SCAN relaxation (9 atoms, 256 k-points, 2 steps): 8 s on 16 vCPUs (Intel Xeon).", "r²SCAN DFPT electron–phonon coupling with its ground state, Boltzmann resistivity and Eliashberg equations (9 atoms, 144 k-points, 18-point q-mesh, 3,888-point fine k- and q-mesh): 8.8 min on 60 vCPUs (Intel Xeon).", "Together these used 8.9 vCPU-hours."]}}